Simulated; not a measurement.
{"what": "Modifying a surface, as before an etch: added Cl, on bare Ru(10-10)", "coverage": "12 Cl atoms in the cell, which is 13.1 per nm², or 3/2 for each (1×1) cell of the unreconstructed face", "series": "The coverage changes, through 1, 2, 4, 6, 8, 12 and 16 in the cell.", "method": "Plane-wave PAW DFT in our DFT code, with a smooth cutoff centred on 570 eV, a shifted 3×4 mesh, a dipole correction, and Gaussian smearing of 0.2 eV, extrapolated to zero. Slabs and gases were relaxed in r²SCAN+rVV10. RPBE and rev-vdW-DF2 are single points on the r²SCAN+rVV10 structures and lattice, and of those only rev-vdW-DF2 has dispersion. The cell keeps the untreated lattice, so a modified layer can be strained. Energies have no zero-point, thermal or spin–orbit terms, and none is a barrier. Each slab's energy had a search for lower electronic states, spin-polarised ones included. Each gas is the lowest of a few shapes, in each functional's own lowest spin, which needn't be the measured ground state.", "starting_surface": "Ru₆₄, over 91.7 Å². The slab was cut from the bulk crystal, with 8 atomic layers. The lowest 2 are held at the bulk's places.", "search": "Basin hopping with short anneals, on the learned potentials PET-MAD-XS and PET-MAD-S (1.6), which have no spin, tried 18,246 structures, with the added atoms on the surface, in its bonds and beneath it. From the lowest, 200 more were tried on another learned potential. The lowest structures at a neighbouring coverage (after a further search) and with other added elements were also tried here, first on a learned potential. The surface's own atoms could move, but none was added or lost. A structure didn't count if a molecule had come off, if two like added atoms had bonded, if one lay among the held atoms, or if it stood over 6 Å above the starting top. DFT calculated 8 of them and relaxed 8, with PET-MAD-S choosing the optimiser's steps. 12 others went uncalculated, for want of time. The lowest in this cell needn't be the real surface's form, nor one that it can reach.", "known_errors": "This kind's check against measurements passed for structures, and missed for energies and levels. In r²SCAN+rVV10, 25 bond lengths of adatoms on metals, Si and Ge were off by a mean 1.3% (0.03 Å), and the commonest site was right in all 30 layers, though for I on Ni(100) the lowest structure was a rebuilt one, and not the measured overlayer. It overbound H, O, Cl and I on metals by a mean 12% of the bond to the free atom (0.41 eV in 14 cases, against a mark of 8%), and by 28% in the four with a halogen. On those 14, rev-vdW-DF2 erred by 12% and RPBE by 5%. They take the lowest calculated coverage, which can be below the measured one. In r²SCAN+rVV10, eight changes of a work function, ionisation energy or electron affinity were off by a mean 38% (0.51 eV, against a mark of 25%), and 11 of 12 measured signs were right. The largest error was 87% (2.6 eV), for O on diamond, where the search found a rebuilt layer that the real surface needn't have. Against nine measured enthalpies of reactions among main-group gases, the bare electronic energies were off by a mean 2% (0.16 eV) in r²SCAN+rVV10, 8% in RPBE, 5% in rev-vdW-DF2 and 2% in HSE06. Against four of tungsten's fluorides, which also lack spin–orbit coupling, r²SCAN+rVV10 overbound by a mean 7% (0.9 eV). Removal energies haven't been checked against measurements, and aren't etch rates. They can jump by several eV between coverages, with how well the hole heals. Of about 1,600 whose remaining atoms another calculation also reached, a fifth were over 10% lower with the rest in its lowest known form. RPBE's removal energies can be far below the others'. In one test each on Si, TiN and HfO₂, relaxing the slabs in RPBE at its own volume raised them by 1, 5 and 19% (up to 0.65 eV), which closed under a fifth of that difference. A second search, twice as hard and from another seed, ended over 0.05 eV a cell above or below the first in 3 of 78 plain overlayers, and in 33 of 76 rebuilt layers. Those 33 differed by a median 3% of the mean reaction energy (0.04 eV), and four by over 10%. On the same structures and one k-point, VASP differed from our DFT code by a mean 0.7% in both 173 reaction energies (0.01 eV) and 100 removal energies (0.03 eV). Lower structures can still have been missed. A rebuilt layer's shift of levels depends on the structure that its search ended in, which all the methods share. In 76 such layers a second search moved it by a mean 22% (0.24 eV) in r²SCAN+rVV10, and by up to 2 eV, with a change of sign. It moved 78 plain overlayers' shifts by a mean 4%, and seven of those by 0.05 to 0.5 eV.", "doubts": ["Some of these results are doubtful; see the notes after them."], "lowest_structure_in_r²SCAN+rVV10": "Back bonds broken in the cell: 8. Added atoms that lie beneath a neighbour: 1. Atoms other than H, N, O, S and halogens that lie over 1.2 Å from the starting places that they best match: 1 Ru (up to 4.6 Å; 1 lifted by over 1.5 Å, and at most 4.3). A lifted Ru is in a nearly free RuCl₄ molecule, as its one bond to the rest is 2.77 Å long, against 2.27 for its shortest.", "reaction_energies_eV (negative is downhill)": [{"reaction": "1/2 Cl₂(g) → Cl(surface)", "mean_from_the_starting_surface": {"r²SCAN+rVV10": -1.92, "RPBE": -1.27, "rev-vdW-DF2": -1.7}, "methods_on_its_sign": "they agree", "mean_from_8_to_12_in_the_cell": {"r²SCAN+rVV10": -0.57, "RPBE": -0.25, "rev-vdW-DF2": -0.38}}, {"reaction": "Cl(g) → Cl(surface)", "mean_from_the_starting_surface": {"r²SCAN+rVV10": -3.23, "RPBE": -2.56, "rev-vdW-DF2": -3.12}, "methods_on_its_sign": "they agree"}, {"reaction": "HCl(g) → Cl(surface) + 1/2 H₂(g)", "mean_from_the_starting_surface": {"r²SCAN+rVV10": -0.96, "RPBE": -0.36, "rev-vdW-DF2": -0.84}, "methods_on_its_sign": "they agree"}], "taking_off_an_atom": {"about": "The energy to take one atom of the surface into the gas, alone or with ligands from within 5 Å. PET-MAD-S ranked up to 12 unlike atoms that have enough within that reach, mostly with only their own and the nearest others, and DFT relaxed what the easiest of those left behind. That had no further search, so each value is an upper bound on its reaction's energy in this cell. A lone atom was taken from a modified site. Bonds and moves are net changes, since a like atom can drop into the hole. Only these products were tried.", "from_this_surface": [{"leaves_as": "RuCl₄(g)", "its_unpaired_electrons_in_r²SCAN+rVV10": 4, "energy_eV": {"r²SCAN+rVV10": 0.91, "RPBE": -0.55, "rev-vdW-DF2": 0.56}, "methods_on_the_sign": "they disagree, though the two with dispersion agree", "bonds_cut": {"Ru–Cl": 1}, "its_ligands": "It had 4 of its 4 ligands already.", "atoms_tried": 1, "largest_move_of_the_rest_Å": 0.1, "doubts": ["Some of these results are doubtful; see the notes after them."], "notes_on_the_results": {"doubts": ["It's magnetic in r²SCAN+rVV10 (6.9 μB over all atoms) but hardly or not at all in RPBE, so that may be r²SCAN's known excess of magnetism."]}}], "from_the_starting_surface": [{"leaves_as": "Ru(g)", "its_unpaired_electrons_in_r²SCAN+rVV10": 4, "energy_eV": {"r²SCAN+rVV10": 7.91, "RPBE": 6.92, "rev-vdW-DF2": 8.22}, "methods_on_the_sign": "they agree", "bonds_cut": {"Ru–Ru": 8}, "atoms_tried": 3, "largest_move_of_the_rest_Å": 0.07, "doubts": ["Some of these results are doubtful; see the notes after them."], "notes_on_the_results": {"doubts": ["It's magnetic in r²SCAN+rVV10 (13.0 μB over all atoms) but hardly or not at all in RPBE, so that may be r²SCAN's known excess of magnetism.", "In r²SCAN+rVV10 the program warned of: unconfirmed state.", "In RPBE the program warned of: unconfirmed state.", "In rev-vdW-DF2 the program warned of: unconfirmed state."]}}], "gave_no_value": ["RuCl₃"]}, "the_modified_layer": {"about": "All in r²SCAN+rVV10, as means over each group. For the surface's own atoms, two numbers are the values before and after the modification. Bonds are judged by distance. A back bond joins two of the starting surface's atoms, other than H and terminal groups, and counts as broken once it's 25% longer or another atom has gone into it. ICOHP (more negative for a stronger covalent bond, and not a bond energy) and the bond order ICOBI come from our DFT code's own, still provisional projection, and compare only between bonds of the same elements. Bader's charges are left out where their basins are in doubt. Löwdin's depend on the projection, and show only trends.", "added_atoms": [{"atoms": "6 Cl, bonded to 3 Ru", "height_over_those_Å": 1.84, "Bader_charge_e": -0.41, "Löwdin_charge_e": -0.16, "Cl–Ru": {"length_Å": 2.451, "range_Å": [2.4, 2.56], "ICOHP_eV": -1.93, "ICOBI": 0.27}}, {"atoms": "4 Cl, bonded to 1 Ru", "height_over_those_Å": 0.1, "Bader_charge_e": -0.43, "Löwdin_charge_e": -0.32, "Cl–Ru": {"length_Å": 2.271, "ICOHP_eV": -3.65, "ICOBI": 0.76}}, {"atoms": "1 Cl, bonded to 3 Ru, with at least one of those over 0.6 Å above it", "height_over_those_Å": 0.31, "Bader_charge_e": -0.46, "Löwdin_charge_e": -0.23, "Cl–Ru": {"length_Å": 2.52, "range_Å": [2.34, 2.77], "ICOHP_eV": -1.82, "ICOBI": 0.27}}, {"atoms": "1 Cl, bonded to 2 Ru", "height_over_those_Å": 1.85, "Bader_charge_e": -0.42, "Löwdin_charge_e": -0.23, "Cl–Ru": {"length_Å": 2.372, "range_Å": [2.34, 2.41], "ICOHP_eV": -2.53, "ICOBI": 0.37}}], "lowest_and_highest_added_atom_over_the_starting_top_Å": [1.5, 4.46], "mean_distance_to_the_nearest_like_added_atom_Å": {"Cl": 3.22}, "the_surface's_atoms": [{"atoms": "8 Ru, bonded to 1 Cl of the added atoms", "rise_Å": -0.04, "Bader_charge_e": [-0.03, 0.16], "change_of_Löwdin_charge_e": 0.14, "back_bonds_an_atom": {"before": 10.0, "kept": 9.5, "broken": 0.5}, "kept_back_bonds": {"to": "Ru", "length_Å": [2.643, 2.642], "ICOHP_eV": [-1.55, -1.55], "ICOBI": [0.334, 0.335]}}, {"atoms": "7 Ru, bonded to 2 Cl of the added atoms", "rise_Å": 0.05, "Bader_charge_e": [-0.04, 0.28], "change_of_Löwdin_charge_e": 0.16, "size_of_the_Hirshfeld_moment_μB": [0.75, 0.03], "back_bonds_an_atom": {"before": 8.0, "kept": 7.7, "broken": 0.3}, "kept_back_bonds": {"to": "Ru", "length_Å": [2.624, 2.649], "ICOHP_eV": [-1.65, -1.5], "ICOBI": [0.388, 0.348]}}, {"atoms": "1 lifted Ru, bonded to 5 Cl of the added atoms", "rise_Å": 4.25, "Bader_charge_e": [-0.04, 1.4], "change_of_Löwdin_charge_e": 0.96, "size_of_the_Hirshfeld_moment_μB": [0.75, 2.58], "back_bonds_an_atom": {"before": 8.0, "kept": 0.0, "broken": 8.0}}], "broken_back_bonds_in_the_cell": 8, "the_cell's_net_and_summed_absolute_moments_μB": {"before": [-0.0, 13.8], "after": [-3.39, 10.8], "note": "6.3 of that last sum lies on the held atoms at the slab's back, and not in the modified layer."}}, "levels_eV": {"work_function_before_and_after": {"r²SCAN+rVV10": [4.86, 6.3], "RPBE": [4.57, 6.08], "rev-vdW-DF2": [5.01, 6.37]}, "its_change": {"r²SCAN+rVV10": 1.44, "RPBE": 1.51, "rev-vdW-DF2": 1.35}}, "other_structures": {"others_that_r²SCAN+rVV10_relaxed_to_within_0.01_to_0.2_eV_a_cell": 0, "some_with_other_sites_or_bonds (which needn't be the next lowest)": [{"r²SCAN+rVV10_energy_above_this_one_eV_a_cell": 0.49, "added_atoms": "5 Cl bonded to 3 Ru; 4 Cl bonded to 1 Ru; 2 Cl bonded to 3 Ru, with at least one of those over 0.6 Å above it; 1 Cl bonded to 2 Ru. Broken bonds of the surface's own: 8."}, {"r²SCAN+rVV10_energy_above_this_one_eV_a_cell": 0.5, "added_atoms": "3 Cl bonded to 1 Ru; 3 Cl bonded to 2 Ru; 3 Cl bonded to 3 Ru; 2 Cl bonded to 3 Ru, with at least one of those over 0.6 Å above it; 1 Cl bonded to 2 Ru, with at least one of those over 0.6 Å above it. Broken bonds of the surface's own: 8."}, {"r²SCAN+rVV10_energy_above_this_one_eV_a_cell": 0.57, "added_atoms": "8 Cl bonded to 3 Ru; 4 Cl bonded to 2 Ru. Broken bonds of the surface's own: 0."}]}, "structure": {"about": "Relaxed in r²SCAN+rVV10, in Cartesian Å, and without its 32 deepest atoms.", "cell": [[10.788, 0.0, 0.0], [0.0, 8.504, 0.0], [0.0, 0.0, 27.0]], "added": ["Cl 7.30 4.24 14.09", "Cl 9.58 1.99 14.04", "Cl 1.05 4.25 13.99", "Cl 9.56 6.53 13.86", "Cl 4.06 4.36 11.32", "Cl 4.05 0.14 11.31", "Cl 1.34 1.98 11.29", "Cl 1.32 6.23 11.28", "Cl 6.76 6.15 11.26", "Cl 9.42 0.25 11.23", "Cl 6.77 2.02 11.14", "Cl 9.34 4.26 11.13"], "others": ["Ru 9.56 4.25 13.89", "Ru 8.10 7.43 9.71", "Ru 2.70 7.44 9.71", "Ru 5.40 7.44 9.70", "Ru 10.78 7.44 9.70", "Ru 2.70 3.19 9.67", "Ru 5.36 3.17 9.67", "Ru 0.03 3.21 9.66", "Ru 4.03 5.30 8.94", "Ru 1.36 1.08 8.94", "Ru 1.35 5.34 8.93", "Ru 4.04 1.04 8.93", "Ru 6.79 1.10 8.92", "Ru 6.77 5.34 8.91", "Ru 9.39 5.28 8.90", "Ru 9.41 1.04 8.90", "Ru 6.74 7.45 7.44", "Ru 9.44 7.43 7.43", "Ru 1.35 7.45 7.42", "Ru 4.05 7.43 7.42", "Ru 6.75 3.20 7.40", "Ru 4.04 3.18 7.40", "Ru 1.36 3.20 7.40", "Ru 9.43 3.18 7.40", "Ru 5.39 5.31 6.67", "Ru 0.01 1.07 6.66", "Ru 8.09 1.06 6.66", "Ru 8.09 5.31 6.66", "Ru 5.39 1.06 6.66", "Ru 0.00 5.31 6.66", "Ru 2.70 1.06 6.65", "Ru 2.70 5.32 6.65"]}, "notes_on_the_results": {"doubts": ["Of the starting surface: It's magnetic in r²SCAN+rVV10 (13.8 μB over all atoms) but hardly or not at all in RPBE, so that may be r²SCAN's known excess of magnetism."]}, "run_times": ["r²SCAN+rVV10 relaxation of the starting surface in our DFT code, with other functionals' single points (64 atoms): 5,924 s on 16 vCPUs (AMD EPYC).", "r²SCAN+rVV10 relaxations of a gas in our DFT code, with other functionals' single points, 6 runs (1 to 5 atoms): 29 to 2,336 s each on 8 vCPUs (AMD EPYC).", "relaxations with the treatment undone, on the learned potential PET-MAD-S (1.6): 34 s on 32 vCPUs (Intel Xeon 6975P-C).", "r²SCAN+rVV10 relaxations of the surfaces that products leave behind, in our DFT code, with other functionals' single points, 3 runs (63 to 72 atoms): 965 to 2,707 s each on 32 vCPUs (AMD EPYC, Intel Xeon 6975P-C).", "basin hopping on the learned potentials PET-MAD-XS and PET-MAD-S (1.6), 3 runs (76 atoms): 1,040 to 1,325 s each on 16 vCPUs (AMD EPYC).", "random changes to structures, with no calculation: 7 s on 4 vCPUs (Intel Xeon).", "relaxations with a learned potential, and not DFT, 5 runs (76 atoms): 1 to 8 s each on one shared H100.", "r²SCAN+rVV10 relaxations of a coverage's candidates in our DFT code, with other functionals' single points, 2 runs (76 atoms): 6,531 to 23,596 s each on 32 vCPUs (AMD EPYC, Intel Xeon)."]}